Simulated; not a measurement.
{"formula": "MgZnSe2", "space_group": "P3m1", "property": "self-trapping of a carrier as a small polaron", "of": {"carrier": "hole"}, "method": {"name": "r²SCAN+rVV10 supercell at one k-point, searched from several distortions in PBEsol, with the carrier's self-interaction avoided by taking its energy from an orbital of the distorted, neutral cell and its forces from a run with a twentieth of it, and corrected for the cell's size", "program": "VASP 6.6.1, with our DFT code for the permittivities, and pydefect 0.10.1 for the correction", "known_error": "In 34 cases in oxides and halides, of which only three were free holes, it agreed with measurement on whether a carrier traps itself."}, "notes": ["A starting distortion around a single atom was calculated for Se, and for no other element.", "The remaining notes are on the crystal's structure and ground state.", "The gap in r²SCAN+rVV10 is typically 20 to 30% too narrow, by our tests."], "caution": "The crystal's structure or ground state is in some doubt; see the notes after the results.", "structure": {"cell": {"a": 4.086, "c": 6.706}, "sites": [["Mg", "1a", 0, 0, 0], ["Zn", "1b", "1/3", "2/3", 0.4989], ["Se", "1a", 0, 0, 0.6157], ["Se", "1b", "1/3", "2/3", 0.1341]], "relaxed_in": "r²SCAN+rVV10", "starting_structure": "a calculated one from the Open Quantum Materials Database"}, "values": {"trapping_energy_eV": 0.0}, "ground_state": {"method": "r²SCAN+rVV10", "program": "our DFT code", "energy_above_hull_meV_per_atom": 33, "magnetic_order": "none"}, "notes_on_the_results": {"notes": ["The supercell has 48 atoms, and its images lie 10.6 Å apart. In that cell, at one mean-value k-point, away from Γ, VASP relaxed four starting distortions with PBEsol, in which none bound the hole, and then the likeliest of them with r²SCAN+rVV10. In r²SCAN+rVV10, at that k-point, the undistorted cell's highest filled orbital is 83% on Se and 14% on Zn, counting only what lies within spheres about the atoms.", "No self-trapped hole was found. Held on a single Se (one with 3 Mg and 1 Zn neighbours), it costs 0.38 eV more than a free hole at the valence-band top, and is on the verge of spreading out. So the trapping energy is given as 0. A large polaron, wider than the cell, isn't ruled out.", "The remaining notes are on the crystal's structure and ground state.", "Another structure of this formula, one from Alexandria in space group Pna2_1, lies 9 meV per atom below the crystal."]}, "run_times": {"this_property": ["Our DFT code, r²SCAN single point, 2 runs (4 atoms): 5 s (450 k-points) and 6 s (144 k-points) on 4 vCPUs (AMD EPYC).", "Our DFT code, r²SCAN single point with band energies, 2 runs (4 atoms, 144 k-points): 4 s (bands at 4 k-points) and 6 s (bands at 82 k-points) on 4 vCPUs (AMD EPYC).", "Our DFT code, r²SCAN DFPT Γ-point phonons, permittivity and Born charges with their ground state (4 atoms, 196 k-points, further k-points of its own for the field's response): 58 s on 4 vCPUs (AMD EPYC).", "pydefect, finite-size charge corrections: 3 s on 4 vCPUs (AMD EPYC)."]}}